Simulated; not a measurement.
{"formula": "Sr2YbSbBr3", "space_group": "P4/mmm", "property": "effective masses", "method": {"name": "r²SCAN+rVV10 without spin–orbit coupling or phonons, as the bare bands' conductivity masses, averaged over each edge's carriers at 300 K", "program": "The DFT code and BoltzTraP2 26.3.1"}, "notes": ["A carrier's mass is the harmonic mean over directions.", "The distance to the next band is the least at one k-point, among the states within 0.1 eV of the edge.", "A density-of-states mass gives the effective density of states at 300 K, and can lie under the conductivity mass where a band isn't parabolic.", "Spin–orbit coupling on its heavy atoms can change the masses markedly.", "Spin–orbit coupling splits a degenerate valence top, and can make the holes' density-of-states mass lighter.", "Values are capped at 50 mₑ. A heavier mass is only rough, and the interpolation's noise can make it far too light.", "The remaining notes are on the crystal's structure and ground state.", "r²SCAN binds trivalent Yb too weakly, by about 0.6 eV for each Yb atom beyond its usual error, and divalent YbCl₂ by 0.4, in our tests against measurement.", "r²SCAN puts ytterbium's filled 4f states too high, so the real gap may be much wider than r²SCAN's.", "The ground state's two gaps alone don't show whether spin–orbit coupling has inverted the bands.", "With spin–orbit coupling a gap in r²SCAN+rVV10 is usually too narrow, unless the bands are inverted, so it needn't be nearer the real one than the gap without."], "caution": "Some of these results are doubtful; see the notes after them.", "structure": {"cell": {"a": 6.323, "c": 6.17}, "sites": [["Sr", "2e", 0, 0.5, 0.5], ["Yb", "1a", 0, 0, 0], ["Sb", "1b", 0, 0, 0.5], ["Br", "1d", 0.5, 0.5, 0.5], ["Br", "2f", 0, 0.5, 0]], "relaxed_in": "r²SCAN+rVV10", "starting_structure": "a calculated one from the Open Quantum Materials Database"}, "values": {"electron_mass_mₑ": 0.43, "electron_masses_by_direction_mₑ": {"in the ab plane": 0.51, "along c": 0.33}, "electron_density_of_states_mass_mₑ": 0.94, "effective_density_of_conduction_states_at_300_K_per_cm3": 2.3e+19, "conduction_bottom_at": "Γ", "distance_to_the_next_conduction_band_eV": 0.0, "hole_mass_mₑ": 28, "hole_masses_by_direction_mₑ": {"in the ab plane": "over 50", "along c": 14}, "hole_density_of_states_mass_mₑ": 21, "effective_density_of_valence_states_at_300_K_per_cm3": 2.3e+21, "valence_top_at": "Γ", "distance_to_the_next_valence_band_eV": 0.0}, "ground_state": {"method": "r²SCAN+rVV10", "program": "dft", "energy_above_hull_meV_per_atom": 73, "magnetic_order": "none"}, "notes_on_the_results": {"notes": ["Two bands meet at the conduction bottom, to within 5 meV.", "Holes, whose edge lies at Γ: 57 mₑ in the ab plane and 13.6 along c, with a harmonic mean of 27.6. Their density-of-states mass, with all bands and valleys, is 20.6 mₑ. Two bands meet at the edge, to within 5 meV.", "The gap of these bands, 0.43 eV, is well under HSE06's, 2.00, so their edges may be other states than the real ones, or have other shapes.", "r²SCAN+rVV10 puts ytterbium's filled 4f states too high, so the holes here may be theirs where a real crystal's aren't."], "on_the_method": {"known_error": "We have no test on bands as narrow as its holes', whose masses depend strongly on the functional, and whose real carriers often hop as small polarons."}}, "run_times": {"this_property": ["r²SCAN+rVV10 single point with band energies (7 atoms, 5×5×5 k-mesh, bands at 30 k-points): 10 s on 4 vCPUs (Intel Xeon).", "r²SCAN+rVV10 single point with band energies, 5 runs (7 atoms, 5×5×5 k-mesh): from 7 s (bands at 163 k-points) to 12 s (bands at 320 k-points) on 16 vCPUs, summing to 49 s.", "BoltzTraP2, band interpolation and Boltzmann transport (7 atoms, 11 bands, 402 irreducible k-points): 18 s on 4 vCPUs (AMD EPYC).", "Together these used 15 vCPU-minutes."]}}